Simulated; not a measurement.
{"step": "CH3C(O)NC* + O* → CH2C(O)NC* + OH*", "face": "Ni(111)", "about": "Part of a network of reactions for the thermal atomic layer deposition of Ni on itself. The slab was cut from the crystal at rev-vdW-DF2's lattice (a = 3.497 Å), and is 6.1 Å thick, with its lowest 50% of atoms held. It's a magnet in rev-vdW-DF2, with up to 0.7 μB on an atom, and the learned potentials that proposed its structures take no spin. In rev-vdW-DF2's tests of this slab with Cl, CO and an adatom, a finer k-mesh than the energies' moved an energy of adsorption by up to 0.01 eV (0.8%), a wider cell (where the site was the same) by 0.007 eV (0.4%), and more held layers by 0.01 eV (0.6%), where the percentages are of those energies' mean size. r²SCAN+rVV10 makes the clean slab a stronger magnet than rev-vdW-DF2 does (0.81 μB an atom against 0.65), and can stand apart on it: counted from CH₄ and H₂, it puts a C atom 0.48 eV higher, against at most 0.13 on the pure metals without spin.", "method": "Plane-wave PAW DFT in our DFT code. rev-vdW-DF2 made the structures and vibrations, from starts that learned potentials proposed, and r²SCAN+rVV10, optB88-vdW and RPBE are single points on those structures. optB88-vdW is close kin to rev-vdW-DF2, so their agreement shows little, and RPBE has no dispersion, so it binds large fragments too weakly. A star marks what is adsorbed. Each fragment is alone in its cell on a clean face, where a film that grows is crowded and rough. Energies are electronic, with no zero-point energy unless they say so. The slab is Ni64, with its lowest 32 atoms held, in a cell of 0.85 nm² by 25 Å, with a dipole correction. Its k-mesh is 2×2 shifted for structures and 3×3 shifted for energies, which are extrapolated from a Gaussian smearing of 0.2 eV. Each energy had a search for lower electronic states. rev-vdW-DF2's also tested for a magnet, and the other methods have spin only where it found one. Wavenumbers are with the slab held still, so by the reduced mass the stretch of a bond to one of its atoms is too low, by up to about half where that atom is much the lighter. Reactants and products are each at their lowest found, and apart, from runs that aren't among those timed here. Atoms count as bonded within 1.22 times the sum of their covalent radii plus 0.1 Å, and hollows of different stacking aren't told apart.", "search": "The learned potential PET-MAD began 18 scans and 40 guesses with the bonds half made, and refined the lowest, which it also tried at 24 other places. Another learned potential climbed from 32 copies of the lowest tops. DFT tried 3 of the lowest paths, and a lower one may exist. Moves between sites and conformers are taken to be faster than the step. One calculator jumped between all these structures, which is the likely cause of any warning on its trajectory's energy.", "known_errors": ["Against 15 barriers of small molecules on Ru, Rh, Ir and NiAl, derived from measurements (three are those of functionals that match molecular beams, one of them RPBE), the mean absolute error was 0.41 eV (46% of the mean size) in rev-vdW-DF2, 0.50 (55%) in r²SCAN+rVV10, 0.35 (39%) in optB88-vdW and 0.16 (18%) in RPBE. On average rev-vdW-DF2 put the 7 from the gas 0.56 eV (77%) too low, the 5 splittings on the surface 0.29 eV (31%) too low and the 3 recombinations 0.28 eV (22%) too high. In rev-vdW-DF2, 29 differences between them of over 0.2 eV (0.87 on average) were 58% off, and 86% had the right sign. So rev-vdW-DF2 missed our pass mark (0.2 eV and 25%, with differences under 50% off and 85% right in sign). RPBE met it. Trends between faces are barely tested. No measured case had a halogen, a precursor or a large ligand, or was on Mo or a silicide.", "A random 162 steps were searched again on PET-MAD alone, about three times as hard and from another seed. In rev-vdW-DF2 its top was over 0.1 eV lower (about 14% of a typical barrier) in 24, and that much higher in 11. Only 10 of the lower ones were converged saddles that lead to the products, and those were at most 0.5 eV lower.", "As a test of the program alone, VASP made r²SCAN+rVV10 single points on the same structures for 1099 steps of smaller fragments without spin. Its barriers differed from our DFT code's by a mean 0.004 eV (0.6% of their mean size), and by at most 0.03."], "outcome": "The top is a saddle that was converged on DFT's forces, with a negative curvature along its mode. DFT relaxations from its two sides gave the structures before and after it. Those could stop at 0.05 eV/Å, so either may be a shelf and no true minimum.", "top_above_the_reactants_eV": {"rev-vdW-DF2": 1.25, "r²SCAN+rVV10": 1.13, "optB88-vdW": 1.26, "RPBE": 1.51, "range": "0.38 eV, 30% of their mean size (0.13 eV without RPBE)"}, "reaction_energy_eV": {"rev-vdW-DF2": 0.93, "r²SCAN+rVV10": 0.59, "optB88-vdW": 1.0, "RPBE": 1.43, "range": "0.84 eV, 85% of their mean size (0.41 eV without RPBE)", "signs": "agree"}, "rates": {"about": "By transition-state theory, at kT/h over the highest in free energy of the top and the two sides, with no tunnelling, diffusion or count of equivalent paths. Where two fragments meet, a constant is per site, and is to be multiplied by both coverages. The adsorbate's atoms vibrate harmonically on a rigid slab, with imaginary modes and those under 50 cm⁻¹ raised to that, which understates the entropy of what is loosely bound.", "°C": [200, 300, 400], "forward": {"rev-vdW-DF2_zero_point_change_to_the_top_eV": -0.16, "rev-vdW-DF2_prefactor_over_the_top_at_300_°C_per_s": "9.8e+11", "log10_rate_constant_per_s": {"rev-vdW-DF2": [0.4, 2.4, 3.9], "r²SCAN+rVV10": [1.6, 3.4, 4.7], "optB88-vdW": [0.2, 2.3, 3.8], "RPBE": [-2.5, 0.1, 1.9], "range": [4.1, 3.3, 2.8], "range_without_RPBE": [1.4, 1.1, 0.9]}}, "backward": {"rev-vdW-DF2_zero_point_change_to_the_top_eV": -0.1, "rev-vdW-DF2_prefactor_over_the_top_at_300_°C_per_s": "7.1e+12", "log10_rate_constant_per_s": {"rev-vdW-DF2": [10.5, 10.9, 11.2], "r²SCAN+rVV10": [8.1, 8.9, 9.5], "optB88-vdW": [11.1, 11.4, 11.6], "RPBE": [13.0, 13.0, 13.0], "range": [4.9, 4.1, 3.5], "range_without_RPBE": [3.0, 2.5, 2.1]}}}, "in_rev-vdW-DF2": {"apart": {"CH3C(O)NC*": "C to 3 Ni; O to 1 Ni", "O*": "O to 3 Ni", "CH2C(O)NC*": "C to 3 Ni; N to 1 Ni; C to 1 Ni (×2); O to 1 Ni", "OH*": "O to 3 Ni"}, "along_the_path": {"before": {"eV_against_the_top_on_the_structures_mesh": -1.23, "parting_C4–H5_Å": 1.1, "forming_H5–O9_Å": 4.18, "bonded": "C to 3 Ni; O to 1 Ni; O to 3 Ni"}, "top": {"eV_against_the_top_on_the_structures_mesh": 0.0, "parting_C4–H5_Å": 1.6, "forming_H5–O9_Å": 1.11, "bonded": "C to 3 Ni; O to 1 Ni; O to 3 Ni"}, "after": {"eV_against_the_top_on_the_structures_mesh": -0.03, "parting_C4–H5_Å": 2.09, "forming_H5–O9_Å": 1.01, "bonded": "C to 3 Ni; O to 1 Ni; O to 3 Ni"}}, "at_the_top": {"bonds_to_the_slab_Å": {"C1–Ni(s)": [1.88, 1.91, 1.94], "O8–Ni(s)": [1.92], "O9–Ni(s)": [1.91, 1.91, 1.97]}, "own_bonds_Å": {"C1–N2": 1.26, "N2–C3": 1.41, "C3–C4": 1.4, "C4–H6": 1.09, "C4–H7": 1.09, "C3–O8": 1.29, "H5–O9": 1.11}, "bader_charge_e": -1.41, "bader_charges_e": {"C1": 0.35, "N2": -1.17, "C3": 1.07, "C4": -0.13, "H5": 0.49, "H6": 0.05, "H7": 0.05, "O8": -1.1, "O9": -1.03}, "work_function_eV": {"clean": 5.33, "with_it": 5.21}, "d_band_centre_of_the_bonded_atoms_when_clean_eV": -1.46, "moment_of_the_cell_μB": {"clean": 41.45, "with_it": 40.56}, "largest_move_of_a_slab_atom_Å": 0.15, "wavenumbers_cm-1": "508i 101 126 144 250 265 279 324 348 391 424 509 573 582 655 679 836 932 996 1088 1145 1249 1386 1545 1575 3050 3152", "structure_Å": "C1 0.00 0.00 1.30; N2 0.15 -0.62 2.38; C3 1.10 -1.63 2.65; C4 0.71 -2.68 3.49; H5 0.19 -3.60 2.28; H6 -0.17 -2.54 4.12; H7 1.48 -3.38 3.81; O8 2.23 -1.62 2.03; O9 -0.01 -4.11 1.31; Ni(s) 1.20 0.82 0.06; Ni(s) -0.08 -1.36 -0.09; Ni(s) -1.25 0.79 0.14; Ni(s) 2.47 -1.35 0.14; Ni(s) -0.02 -5.68 0.12; Ni(s) -1.31 -3.47 0.06; Ni(s) 1.24 -3.50 0.00"}}, "run_times": ["a search for a fragment's poses with the learned potential PET-MAD (72 atoms): 823 s on 16 vCPUs (AMD EPYC).", "a search for a step's saddles with the learned potential PET-MAD (73 atoms): 1,080 s on 16 vCPUs (AMD EPYC).", "rev-vdW-DF2 search for a saddle and its ends in our DFT code, with the learned potential PET-MAD choosing the steps (73 atoms): 1,251 s on 16 vCPUs (Intel Xeon).", "rev-vdW-DF2 relaxation of a slab in our DFT code (64 atoms): 78 s on 16 vCPUs (AMD EPYC).", "rev-vdW-DF2 single point on a slab in our DFT code, with a search for lower electronic states, 3 runs (64 to 73 atoms): 123 to 567 s each on 16 vCPUs (AMD EPYC, Intel Xeon).", "r²SCAN+rVV10 single point on a slab in our DFT code, with a search for lower electronic states, 2 runs (64 to 73 atoms): 751 to 859 s each on 16 vCPUs (AMD EPYC).", "optB88-vdW single point on a slab in our DFT code, with a search for lower electronic states, 2 runs (64 to 73 atoms): 463 to 475 s each on 16 vCPUs (Intel Xeon).", "RPBE single point on a slab in our DFT code, with a search for lower electronic states, 2 runs (64 to 73 atoms): 164 to 187 s each on 16 vCPUs (AMD EPYC, Intel Xeon).", "searches for saddles and their ends with a learned potential, and not DFT (73 atoms): 15 s on one shared H100.", "rev-vdW-DF2 force constants of an adsorbate by finite differences in our DFT code, 2 runs (73 atoms): 623 to 1,994 s each on 16 vCPUs (AMD EPYC, Intel Xeon)."]}